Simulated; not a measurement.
{"material": "amorphous Ge₃₇Se₄₆Te₁₇", "family": "infrared chalcogenide glasses", "design": {"base": "Se", "second": "Ge", "second_percent": 37, "third": "Te", "third_percent": 17, "fourth": null, "fourth_percent": 0}, "nominal_atomic_percent": {"Ge": 37.0, "Se": 46.0, "Te": 17.0}, "method": "One cell of this glass, which learned potentials quenched from the melt and DFT then relaxed. One cell's values scatter about the glass's. The melts were cooled under a load, which was chosen to bring six trial glasses near their measured densities. So fast a quench leaves more disorder than a real glass has, and the composition may really crystallise or unmix. VASP then calculated the cells in r²SCAN+rVV10 at one k-point, without spin. A cell counts as relaxed if no force is over 0.15 eV/Å. A learned potential proposes how the ions follow a strain or a field, and directions in which it slides are pinned. That can leave one cell's modulus a fifth too high. The moduli are Voigt's averages, an upper bound. Neighbours are counted within 0.4 Å of the sum of their covalent radii but not across four-membered rings, and their means are over the atoms. The mean bond length averages each kind of bond's median. The formation energy is from the elements' crystals and molecules, whose runs had their own cutoff and k-meshes, with no correction. The electrons' responses are plain r²SCAN's. The spectrum is of independent electrons on a finer mesh, with the empty bands raised by HSE06's shift. Tauc's line is fitted where α is 100,000 to 400,000 per cm. The index is at 1550 nm, from that spectrum alone. The index leaves out the defects' absorption, below the Tauc gap or under 0.25 eV in r²SCAN. A nearly gapless cell's index can be a fifth from the others'.", "check_against_measurements": {"summary": "Against measurements on chalcogenide films and glasses, this method's mean error, and its root-mean-square error in a change, were: density 3% low and 4% (32 cases, and 1 with no value); Young's modulus 14% low and 20% (32 cases); index 7% high and 11% (18 cases); dielectric constant κ 4% high and 24% (8 cases, and 2 with no value); Tauc gap 22% low and 29% (27 cases). Over amorphous materials of all sorts, they were 1% high and 2% for 50 bond lengths, and 1% high and 13% for 53 coordination numbers. Between like materials the Tauc gap did no better than predicting no change. There were too few cases to judge dielectric constant κ. No formation energy or thermal conductivity was compared.", "properties": {"density": {"bar": "met", "least_change_taken_as_resolved": "10%"}, "Young's modulus": {"bar": "missed, with an error in a change of 20%, against a bar of 13% and 44% for predicting no change", "least_change_taken_as_resolved": "22%"}, "refractive index": {"bar": "missed, with an error in a change of 11%, against a bar of 3.5% and 22% for predicting no change", "least_change_taken_as_resolved": "13%"}, "mean bond length": {"bar": "missed, with an error in a change of 2.7% among films, against a bar of 2% and 22% for predicting no change", "least_change_taken_as_resolved": "4%"}, "mean coordination number": {"bar": "missed, with an error in a change of 13% (15% among films), against a bar of 10% and 69% for predicting no change", "least_change_taken_as_resolved": "17%"}}, "failed": {"Tauc gap, between like materials": "an error in a change of 29%, against a bar of 9% and 24% for predicting no change"}}, "atoms_in_the_cell": {"Ge": 37, "Se": 46, "Te": 17}, "density_g_per_cm3": 4.633, "youngs_modulus_gpa": 22.042, "mean_coordination": 2.76, "mean_bond_length_angstrom": 2.461, "formation_energy_ev_per_atom": -0.12, "bulk_modulus_gpa": 16.13, "shear_modulus_gpa": 8.662, "failures": [], "structure_from_the_learned_potential": {"cubic_cell_side_angstrom": 14.392, "positions_angstrom": {"Ge": [[4.025, 2.777, 11.298], [13.826, 12.999, 2.669], [11.55, 3.506, 10.815], [1.143, 0.02, 12.23], [7.429, 12.006, 13.587], [4.361, 1.744, 6.918], [10.166, 2.814, 5.604], [5.852, 7.432, 4.93], [0.72, 11.963, 9.792], [1.975, 3.381, 4.956], [7.417, 4.782, 11.266], [8.801, 3.835, 8.215], [4.719, 13.842, 3.964], [6.525, 6.227, 1.096], [5.486, 11.034, 4.788], [11.054, 13.827, 5.005], [0.94, 7.847, 8.675], [6.028, 8.76, 12.733], [6.393, 0.112, 0.455], [11.87, 3.748, 14.347], [13.928, 10.289, 12.136], [0.831, 4.742, 12.718], [1.227, 2.411, 9.33], [11.526, 8.16, 14.179], [9.544, 9.583, 8.246], [3.077, 4.122, 2.243], [10.034, 5.202, 1.069], [11.305, 7.998, 2.728], [12.395, 10.741, 4.757], [3.011, 6.703, 0.06], [13.494, 4.641, 6.012], [3.045, 8.889, 6.739], [8.118, 3.311, 13.22], [7.512, 10.883, 10.297], [0.191, 13.05, 14.127], [1.538, 3.207, 0.288], [12.62, 11.64, 7.081]], "Se": [[8.898, 8.958, 10.448], [0.651, 9.008, 6.657], [6.663, 1.453, 12.868], [0.795, 10.702, 14.056], [13.301, 0.024, 4.47], [6.75, 13.049, 4.867], [3.822, 11.774, 3.217], [10.442, 11.826, 3.91], [12.076, 5.984, 7.372], [12.921, 6.936, 1.291], [2.765, 1.517, 13.237], [1.007, 5.693, 5.226], [11.95, 9.816, 8.466], [3.294, 1.197, 9.157], [10.876, 9.863, 1.3], [11.925, 8.43, 4.95], [3.105, 0.242, 5.539], [8.474, 4.447, 5.95], [1.227, 9.629, 10.427], [1.781, 6.235, 1.993], [9.365, 0.944, 4.358], [10.522, 2.207, 7.907], [5.945, 6.663, 11.508], [3.251, 7.324, 8.548], [3.539, 7.956, 4.65], [2.075, 4.34, 10.551], [11.139, 13.466, 7.347], [13.142, 12.292, 11.118], [0.428, 12.559, 7.557], [3.848, 3.972, 6.427], [10.401, 2.373, 12.849], [8.298, 12.737, 11.525], [5.301, 10.238, 10.987], [6.512, 1.067, 7.315], [12.759, 5.129, 12.513], [14.085, 1.239, 10.758], [9.132, 7.742, 6.771], [8.097, 3.733, 1.185], [1.53, 7.041, 12.63], [14.293, 10.794, 3.376], [12.212, 8.718, 12.007], [7.921, 9.691, 13.889], [12.403, 13.078, 0.744], [5.154, 12.71, 13.892], [9.477, 6.513, 3.012], [8.413, 13.329, 0.921]], "Te": [[6.626, 2.987, 9.397], [9.717, 5.501, 10.101], [14.382, 2.341, 7.03], [8.017, 11.637, 7.893], [13.649, 2.06, 0.839], [5.255, 1.431, 2.36], [7.181, 9.34, 3.809], [9.501, 6.717, 13.405], [13.667, 5.931, 9.321], [12.099, 3.661, 4.115], [4.416, 10.986, 7.187], [2.79, 12.738, 11.126], [5.816, 5.26, 3.503], [1.632, 13.975, 1.722], [4.592, 4.597, 14.265], [6.714, 7.185, 7.438], [4.563, 8.698, 0.538]]}}, "structure_relaxed_by_dft": {"cubic_cell_side_angstrom": 14.491, "positions_angstrom": {"Ge": [[3.97, 2.477, 11.079], [13.864, 13.071, 2.507], [11.759, 3.36, 10.955], [1.084, 0.186, 12.227], [7.565, 12.028, 13.786], [4.2, 1.703, 7.078], [10.126, 2.9, 5.572], [5.995, 7.512, 4.943], [0.619, 12.053, 9.852], [1.951, 3.252, 4.885], [7.497, 4.785, 11.401], [8.828, 3.784, 8.311], [4.761, 13.965, 4.033], [6.813, 6.13, 1.141], [5.548, 11.154, 4.919], [11.146, 14.005, 4.904], [0.966, 7.95, 8.662], [6.133, 8.852, 12.926], [6.498, 0.105, 0.499], [11.889, 3.698, 14.331], [13.98, 10.305, 12.192], [1.041, 4.729, 12.754], [0.933, 2.93, 9.229], [11.637, 8.157, 14.368], [9.62, 9.647, 8.335], [3.249, 4.189, 2.184], [10.286, 5.229, 1.445], [11.169, 8.161, 2.832], [12.459, 10.862, 4.752], [3.084, 6.822, 0.058], [13.605, 4.464, 6.014], [3.128, 8.961, 6.778], [8.265, 3.272, 13.308], [7.661, 10.927, 10.489], [0.177, 13.205, 14.042], [1.615, 3.256, 0.242], [12.634, 11.745, 7.065]], "Se": [[9.043, 8.992, 10.545], [0.718, 9.028, 6.599], [6.689, 1.473, 13.033], [0.783, 10.851, 14.052], [13.371, 0.107, 4.261], [6.768, 13.216, 5.027], [3.912, 11.87, 3.301], [10.556, 11.988, 3.821], [12.313, 5.862, 7.468], [12.865, 6.957, 1.554], [2.81, 1.496, 13.288], [0.959, 5.582, 5.179], [12.024, 9.934, 8.492], [2.819, 1.228, 9.07], [11.036, 9.989, 1.265], [11.925, 8.58, 5.033], [3.092, 0.168, 5.603], [8.371, 4.43, 6.065], [1.21, 9.728, 10.476], [1.922, 6.28, 2.021], [9.402, 1.001, 4.303], [10.606, 2.246, 7.822], [6.077, 6.738, 11.738], [3.281, 7.454, 8.637], [3.664, 7.981, 4.716], [2.598, 4.53, 10.917], [11.153, 13.583, 7.254], [13.141, 12.31, 11.19], [0.338, 12.618, 7.601], [3.781, 3.907, 6.441], [10.403, 2.143, 12.758], [8.507, 12.747, 11.739], [5.444, 10.365, 11.187], [6.362, 0.964, 7.567], [13.019, 4.977, 12.537], [14.063, 1.347, 10.842], [9.196, 7.798, 6.865], [8.124, 3.816, 1.178], [1.382, 7.118, 12.907], [14.323, 10.894, 3.329], [12.374, 8.619, 12.169], [8.079, 9.7, 14.054], [12.486, 13.215, 0.538], [5.291, 12.769, 14.021], [9.186, 6.94, 3.139], [8.511, 13.409, 1.01]], "Te": [[6.621, 2.9, 9.479], [9.815, 5.395, 10.217], [14.377, 2.102, 6.767], [8.119, 11.746, 8.084], [13.81, 2.221, 0.831], [5.266, 1.421, 2.367], [7.326, 9.5, 3.962], [9.683, 6.64, 13.66], [13.894, 6.032, 9.424], [11.951, 3.982, 4.087], [4.405, 11.099, 7.29], [2.686, 12.909, 11.116], [5.965, 5.274, 3.583], [1.674, 13.849, 1.609], [4.661, 4.718, 14.335], [6.79, 7.232, 7.483], [4.459, 8.961, 0.441]]}}, "run_times": ["melt and quench on a learned NEP in LAMMPS, and an anneal on PET-MAD-S 1.6, 6 runs (100 atoms): 672 to 730 s each on 4 vCPUs (Intel Xeon).", "r²SCAN+rVV10 relaxation in VASP, 6 runs (100 atoms): 344 to 1,231 s each on 16 vCPUs (AMD EPYC).", "r²SCAN response to a field in VASP, 4 runs (100 atoms): 1,457 to 3,873 s each on 16 vCPUs (AMD EPYC, Intel Xeon).", "r²SCAN+rVV10 force constants in VASP, 4 runs (100 atoms): 381 to 635 s each on 16 vCPUs (AMD EPYC, Intel Xeon).", "r²SCAN+rVV10 elastic constants in VASP, 6 runs (100 atoms): 683 to 1,355 s each on 16 vCPUs (AMD EPYC).", "HSE06 levels in VASP, 4 runs (100 atoms): 163 to 220 s each on 16 vCPUs (AMD EPYC, Intel Xeon).", "r²SCAN optical spectrum in VASP, 4 runs (100 atoms): 397 to 734 s each on 16 vCPUs (AMD EPYC, Intel Xeon)."]}